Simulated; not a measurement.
{"formula": "Na2TlSb", "space_group": "Fm-3m", "property": "spin–orbit splittings at the band edges", "method": {"name": "r²SCAN with spin–orbit coupling", "program": "dft", "known_error": "In our tests on 11 semiconductors with no atom heavier than tellurium, r²SCAN's split-off energies were typically 5% under the measured ones (in Carrier and Wei, arXiv:cond-mat/0403409), while its gaps are usually too narrow, and its spin splittings have had only one test against measurement (Sakano et al., arXiv:1205.3005)."}, "notes": ["The bands, and so the gap, were made self-consistent with spin–orbit coupling, with no atom moved.", "The crystal has an inversion, which with time reversal keeps every level twofold, so no band's spins are split.", "Coordinates of k are in the reciprocal axes of the conventional cell.", "The remaining notes are on the crystal's structure and ground state.", "The ground state's two gaps alone don't show whether spin–orbit coupling has inverted the bands.", "Without spin–orbit coupling, a narrow gap in r²SCAN+rVV10 of a compound of Sb, Te, Hg or Tl can be too wide as well as too narrow.", "With spin–orbit coupling a gap in r²SCAN+rVV10 is usually too narrow, unless the bands are inverted, so it needn't be nearer the real one than the gap without."], "caution": "Some of these results are doubtful; see the notes after them.", "values": {"r²SCAN_gap_without_the_coupling_eV": 0.77, "r²SCAN_gap_with_the_coupling_eV": 0.3, "valence_top_at": "near k = (0.36, 0.36, 0)", "conduction_bottom_at": "L", "valence_spin_splitting_meV": 0, "valence_spin_splitting_coefficient_α_eV_Å": 0, "conduction_spin_splitting_meV": 0, "conduction_spin_splitting_coefficient_α_eV_Å": 0}, "structure": {"cell": {"a": 7.487}, "sites": [["Na", "8c", 0.25, 0.25, 0.25], ["Tl", "4a", 0, 0, 0], ["Sb", "4b", 0.5, 0.5, 0.5]], "relaxed_in": "r²SCAN+rVV10", "starting_structure": "a calculated one from the Materials Project"}, "ground_state": {"method": "r²SCAN+rVV10", "program": "dft", "energy_above_hull_meV_per_atom": 10, "magnetic_order": "none"}, "notes_on_the_results": {"notes": ["In so narrow a gap the coupling may have inverted the bands, which this calculation doesn't check.", "Without the coupling, the conduction edge at L has three levels within 580 meV. With it, the second pair of levels there lies 887 meV higher than the first, and the third 1.30 eV higher. The closest fit to one threefold level has a split-off energy of 970 meV. That doesn't count as a value, since levels so far apart may be unrelated, and fit by chance.", "Without the coupling, the valence edge isn't a threefold level that lies clear of the other bands, so it gets no split-off energy.", "The remaining notes are on the crystal's structure and ground state.", "The crystal lies 10 meV per atom above another structure of this formula, one from OQMD in space group Pmmn."]}, "run_times": {"this_property": ["r²SCAN single point, 2 runs (4 atoms): 5 s (5×5×5 k-mesh) and 7 s (7×7×7 k-mesh) on 4 vCPUs (Intel Xeon).", "r²SCAN single point with band energies, 3 runs (4 atoms, 6×6×6 k-mesh): from 3 s (bands at 22 k-points) to 5 s (bands at 25 k-points) on 4 vCPUs (Intel Xeon), summing to 12 s.", "r²SCAN+SOC single point with band energies (4 atoms, 5×5×5 k-mesh, with a search for the band edges over many further k-points): 5 s on 16 vCPUs (AMD EPYC).", "Together these used 2.9 vCPU-minutes."]}}